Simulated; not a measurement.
{"formula": "PtScF6", "space_group": "P-1", "property": "refractive index and optical absorption", "method": {"name": "r²SCAN by independent particles, moved to HSE06's gap, without excitons, local fields, phonons or spin–orbit coupling", "program": "dft", "known_error": "We have no test on magnets, and in our tests on 54 other crystals with direct gaps over 1.2 eV, it missed the refractive index measured below the gap by 3% on average."}, "notes": ["In a magnet one shift for all transitions is crude, and those within an ion's own shell, which colour many such crystals, are missing. If p, d or f levels of Pt form a band edge, spin–orbit coupling mixes them, which can brighten a weak or forbidden transition, though not one that parity forbids.", "Spin–orbit coupling, which is left out, may change the gap and this spectrum.", "The onsets share the error of HSE06's gap. In our one test on a magnet of a 4d or 5d metal HSE06's gap was about 2 eV wider than the measured one, and in 44 magnetic insulators of 3d metals it missed by 0.7 eV on average.", "The remaining notes are on the crystal's structure and ground state.", "The magnetic orders were compared without spin–orbit coupling, which is strong on Pt, and can change which is lowest.", "r²SCAN can choose the wrong magnetic order, or give one to a crystal that really has none."], "caution": "The crystal's structure or ground state is in some doubt; see the notes after the results.", "values": {"refractive_index_at_long_wavelengths": 1.66, "electronic_permittivity": 2.74, "refractive_index_at_589_nm": 1.69, "refractive_index_at_589_nm_by_polarisation": {"at 19° from a": 1.65, "at 21° from c": 1.66, "at 48° from b": 1.76}, "birefringence_at_long_wavelengths": 0.083, "birefringence_at_589_nm": 0.114, "abbe_number": 22, "onset_of_direct_absorption_at_1_per_μm_eV": 3.3, "onset_above_band_gap_eV": 0.11, "onset_of_direct_absorption_at_10_per_μm_eV": 3.37, "direct_absorption_at_589_nm_per_μm": 0, "efficiency_of_an_ideal_solar_cell_0.5_μm_thick_by_direct_absorption_percent": 1.7}, "structure": {"cell": {"a": 5.12, "b": 5.118, "c": 5.557, "alpha": 63.66, "beta": 89.53, "gamma": 61.51}, "sites": [["Pt", "1a", 0, 0, 0], ["Sc", "1f", 0.5, 0, 0.5], ["F", "2i", 0.1168, 0.1323, 0.2464], ["F", "2i", 0.2369, 0.149, 0.7485], ["F", "2i", 0.4112, 0.4688, 0.2664]], "relaxed_in": "r²SCAN", "starting_structure": "a calculated one from the Alexandria database"}, "ground_state": {"method": "r²SCAN", "program": "dft", "energy_above_hull_meV_per_atom": 81, "magnetic_order": "antiferromagnetic"}, "notes_on_the_results": {"notes": ["Every transition is moved up by 1.59 eV, which makes the least direct gap 3.22 eV, as in HSE06. The band gap in HSE06 is 3.19 eV, and without phonons nothing is absorbed between the two.", "The transition across r²SCAN's least direct gap is forbidden or nearly so: its Kane energy 2|p|²/m is under 0.01 eV. No transition at that point up to 3.0 eV higher has a mean Kane energy of 1 eV.", "The polarisations' onsets lie close together: their spread, from where one reaches 1 per μm to where all do, is 0.08 eV.", "Up to 10 eV, the mean ε₂, smoothed by 0.1 eV, has 5 peaks, of which the lowest in energy and the most prominent are 1.3 at 3.4 eV, 2.1 at 7.5 eV, 4.0 at 8.8 eV and 4.4 at 9.4 eV.", "Sunlight (AM1.5G) offers 1.1 mA/cm² above the band gap of 3.19 eV, of which a film 500 nm thick on a mirror, with no reflection at its front, absorbs 0.7. With only the radiative loss of a perfect absorber with that gap, a film's efficiency would be 1.7%.", "The remaining notes are on the crystal's structure and ground state.", "Without a U, the gap in r²SCAN of a compound with moments on an open d shell can be several times too narrow."]}, "run_times": {"this_property": ["HSE06 single point with band energies (16 atoms, 32 k-points, bands at 2 k-points, spin-polarised): 56 s on 16 vCPUs (AMD EPYC).", "r²SCAN single point with independent-particle optics, 2 runs (16 atoms, 192 k-points, spin-polarised): 40 s (1 k-point for the optics, 44 empty bands) and 12 min (68 empty bands, k·p interpolation between the k-points) on 16 vCPUs (AMD EPYC).", "Together these used 3.6 vCPU-hours."]}}